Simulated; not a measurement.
{"film": "WSi2", "face": "tetragonal WSi₂(112)", "precursor": "WCl6", "co_reactants": ["SiH4", "H2"], "about": "A calculated cycle of thermal atomic layer deposition (ALD), in growth on one face of the film itself, so it says nothing of nucleation on another material. Its values are calculated, and use a measurement only where they say so. The precursor and the process may never have been tried, and volatility wasn't calculated. * marks an adsorbed species, (g) a gas and (s) a solid. Formulas show which atoms are joined, and no multiple bonds.", "caveat": "In rev-vdW-DF2's tests of this slab with Cl, CO and an adatom, a finer k-mesh than the energies' moved an energy of adsorption by up to 0.005 eV (0.3%), a wider cell (where the site was the same) by 0.04 eV (2.4%), and more held layers by 0.09 eV (5.5%), where the percentages are of those energies' mean size. Its outer atoms shift off their symmetric places, in patterns that lie within 0.02 eV a cell of one another. The film is taken to be this form of the crystal, though it may grow in another, or be amorphous.", "series": ["Thermal ALD on tetragonal WSi₂(112) with SiH4 and then H2, in which the metal's precursor changes", "Thermal ALD on tetragonal WSi₂(112) from WCl6, in which the co-reactant changes", "Thermal ALD from WCl6 and SiH4 and then H2, in which the film or its face changes"], "conditions": "WCl6 at 10 Pa for 2 s, then SiH4 at 100 Pa for 10 s, then H2 at 100 Pa for 10 s, each followed by 5 s in vacuum.", "method": {"slab": "The slab was cut from the crystal at rev-vdW-DF2's lattice (a = 3.226, c = 7.858 Å), and is 8.4 Å thick, with its lowest 57% of atoms held and Si outermost. In rev-vdW-DF2 it had the lowest surface energy of 19 endings of 9 low-index faces that aren't polar, each in its smallest cell, at chemical potentials midway between those of the film's equilibria with its two neighbouring solids.", "dft": "Plane-wave PAW DFT in our DFT code. Each adsorbed fragment and each step was calculated alone on a slab about 11 to 14 Å wide. Learned potentials proposed poses and paths, and rev-vdW-DF2 gave the structures and the adsorbates' harmonic vibrations. r²SCAN+rVV10, optB88-vdW and RPBE are single points on those. optB88-vdW is close kin to rev-vdW-DF2, so their agreement shows little. RPBE has no dispersion, and can leave a molecule unbound on those structures, which acts as a false barrier to its landing, so its kinetics means little for bulky precursors.", "network": "The steps were listed by rule: the loss of each ligand, the scissions of small fragments, chosen transfers of H and of ligands, and the ways to volatile products. A step outside that list may be faster. A metal complex or silane that any of our cycles doses is taken only in the pose in which it lands, even where a step makes it on the face. Some have a form that is lower by 0.2 to about 2 eV, so such a step can be far too slow.", "rates": "Harmonic transition-state theory, on the adsorbates' own modes less a saddle's lowest, with those under 50 cm⁻¹ raised to that, and ideal gases with their full entropy. There's no tunnelling, and equivalent paths count once. Diffusion and a molecule's landing in its adsorbed state are assumed to have no barrier. An atom joins or leaves a solid, with no barrier, as a bare adatom. On a flat face a lone one usually lies well above the solid, so the last ligand may leave more easily at a real step or island. A metal atom can also do so with one of the face's O, as at a kink, and in a further run with one halogen. Either can give etching, which may or may not be real. Where DFT's layers of a compound film's own elements, or of Al or Zn, gather into islands, atoms also pass straight between those and the solids, which can speed etching as well as growth, though a step's values are a lone adatom's. Other atoms first have to leave theirs.", "simulation": "Our own mean-field rate equations, with 15 sites a nm² and nothing fitted to measurements, ran from the clean face for up to 100 cycles. Residues can go on building up for thousands, so even a growth that isn't marked as still changing may later fall, or stop. By-products never return, one with a metal, Si or B but no C or H leaves no faster than its vapour pressure in that functional allows (where it isn't also a reactant, and the calculated solids and 100 Pa of O2 can make it up; RPBE's is often many powers of ten above the others', and can give false etching), and the face keeps its structure. In a cycle, residues stay on top and block the face, and a solid that their chemical potentials favour is only noted. The precursor was also run by itself, on the steps that all its cycles on this face share, and once more with its metal's carbides, nitrides, oxides and phosphides free to grow and one atomic layer of the film within reach. Any carbon of its own can also become graphite, with no barrier, in a third such run, and in no other. In those three its own O, and its N except on a nitride, are crowded as its other fragments are. No other solid has a surface of its own, so the model can miss the growth of an oxide that ends a real window. The cycles ended sooner only where they repeated exactly, or were very slow to integrate. Any others are marked as still changing if their deposit varied by over 5% plus 0.005 atoms a nm² in the last 30, unless they swing. A swing's mean can depend on the time steps. The metal and each calculated compound of the film's two elements can grow, with no barrier to nucleation or to mixing, though a bare metal atom reaches a compound only through its pure solid, and one atomic layer of the earlier film can react in each cycle, or in the whole of a reactant's run by itself. Many windows rest on that depth. Si or B that nothing takes up stays adsorbed, so its dose limits itself by assumption. Bare foreign adatoms that are under 1e-20 a site name no solid, unless the face also holds islands of them, or bare carbon chains.", "crowding": "A fragment's binding weakens as in DFT's layers of it, or of one with the same two or more atoms other than H, and steeply beyond the densest, which a small cell can make too sharp for a large ligand. Any other, and NH3, is raised by the layer's spreading pressure times its van der Waals footprint, and if it's volatile by at most its binding. Any attraction in DFT's layers is left out, unless single atoms gather into islands. A gas with a calculated vapour pressure counts as volatile above 1e-4 Pa, a sharp switch that can itself start or stop the growth. Only this cycle's own layers lend their curves, so another cycle on this face may crowd the same fragment differently. A molecule that may lie on top of the layer takes almost no room, so one that evaporates slowly can pile up past a layer. A metal complex's saddle is raised as its reactants are, and any other by the mean of its two sides. There are no hydrogen bonds between unlike species, so NH3 and H2O are hindered too much. In 5678 of our rev-vdW-DF2 calculations of a fragment or a saddle in a layer of another, made after this rule was chosen, the mean rise was 0.52 eV, and 0.80 eV by this rule, whose mean error was 0.50 eV (77% of the rises' mean size). 40% of those layers were of O, CO, Cl or F, and 75% on pure metals. A full layer can jam, since a step's products need their whole size in it, which can give a false lack of growth. Growth can be very sensitive to those sizes: making one residue 7% smaller cut one cycle's a hundredfold, and giving fragments that differ only in H their own sizes, in place of one, moved some onsets by over 200 K, in several functionals alike. The model also assumes that H crowds only H, that bare metal atoms crowd only each other, that a co-reactant's own O, N, halogen, Si, B, Al or Zn species crowd only each other (but for O beside a halide or oxide precursor), and that all the rest crowd each other. In DFT's layers those groups do crowd each other. The assumption stands in for a real layer's defects and for reactions on top of it, so the groups' amounts can add up to more than a real face holds. One further run has a single group."}, "checks_against_measurements": ["This model missed our pass mark against published processes (70% of each outcome right, and temperatures within 50 K, better than guessing their median and 75% in order). So did an earlier version, whose cases guided its changes. It ran at its own doses, on flat faces, and is fitted to no case, but wasn't built blind to any. Growth counted, self-limited or not, at any temperature that the paper tried, unless one foreign solid stayed favoured. The figures are rev-vdW-DF2's. Its new cases are too few for a pass. Of 6 processes that grew the metal, it grew it in 3, but all of those are just old cases with one more dose. In 6 that grew an oxide or a nitride, it grew no metal, but nothing else either. For 7 precursors, its temperatures of decomposition were a mean 219 K from the published ones (42% of the absolute temperature; +162 K with its sign), or 120 K (23%; +40 K) if their carbon can become graphite, against 85 K for guessing their median. Many of the published ones are only upper bounds, and one is disputed. On the old cases, which are no test of the changes, it grew the metal in 19 of the 24 that did (RPBE in 4, and rev-vdW-DF2 in 2 if every adsorbate crowds every other), and wrongly in 3 of the 11 that didn't. It was off by 78 K (16%; +58 K) in 18 lowest reported temperatures of growth, against 47 K for guessing, and by 267 K (50%; +255 K) in 8 of decomposition, or 126 K (24%; +37 K) with graphite, against 86 K. Temperatures outside 50 to 650 °C count as those ends, and without graphite 9 of the 15 precursors didn't decompose below 650 °C. Most of the processes that grew the metal burn the ligands of Ru, Rh or Ir, and none confirms the model's growth from a chloride, or of a silicide or an aluminide.", "Against the tabulated enthalpies of 26 whole reactions of 12 precursors (halides, carbonyls and RuO₄), for each molecule of precursor, the mean absolute error was 1.57 eV (47% of the mean size) in rev-vdW-DF2, 1.59 (47%) in r²SCAN+rVV10, 1.94 (57%) in optB88-vdW and 1.76 (52%) in RPBE. Every one was too far uphill in every method, so the methods' spread doesn't show this error. VASP repeated three of them in all but RPBE, and was a further 0.05 to 0.36 eV uphill (2% to 13% of the error). In rev-vdW-DF2, 93 differences between them of over 0.3 eV (5.1 on average) were 15% off, and 95% had the right sign. So rev-vdW-DF2 missed our pass mark (0.5 eV and 15%). For 3 that burn two precursors' ligands, the mean absolute error was 5.53 eV (8.9% of the mean size) in rev-vdW-DF2, 4.46 (7.1%) in r²SCAN+rVV10, 5.67 (9.1%) in optB88-vdW and 4.88 (7.8%) in RPBE. So rev-vdW-DF2 missed our pass mark (the same).", "Against 15 barriers of small molecules on Ru, Rh, Ir and NiAl, derived from measurements (three are those of functionals that match molecular beams, one of them RPBE), the mean absolute error was 0.41 eV (46% of the mean size) in rev-vdW-DF2, 0.50 (55%) in r²SCAN+rVV10, 0.35 (39%) in optB88-vdW and 0.16 (18%) in RPBE. On average rev-vdW-DF2 put the 7 from the gas 0.56 eV (77%) too low, the 5 splittings on the surface 0.29 eV (31%) too low and the 3 recombinations 0.28 eV (22%) too high. In rev-vdW-DF2, 29 differences between them of over 0.2 eV (0.87 on average) were 58% off, and 86% had the right sign. So rev-vdW-DF2 missed our pass mark (0.2 eV and 25%, with differences under 50% off and 85% right in sign). RPBE met it. Trends between faces are barely tested. No measured case had a halogen, a precursor or a large ligand, or was on Mo or a silicide.", "Against 9 binding energies of H, O and small molecules on Ru, Rh and Ir, derived from measurements, the mean absolute error was 0.33 eV (29% of the mean size) in rev-vdW-DF2, 0.49 (43%) in r²SCAN+rVV10, 0.33 (29%) in optB88-vdW and 0.29 (25%) in RPBE. In rev-vdW-DF2, all of them were too strong. RPBE's error is mostly that of NH₃ and two alkanes, which it binds too weakly or not at all. In rev-vdW-DF2, 7 differences between them of over 0.2 eV (0.61 on average) were 25% off, and 100% had the right sign. So rev-vdW-DF2 missed our pass mark (0.2 eV and 25%, with differences under 50% off and 85% right in sign). Trends between faces are barely tested. No measured case had a halogen, a precursor or a large ligand, or was on Mo or a compound."], "this_network": {"fragments": 27, "steps": {"with a saddle": 31, "with no saddle on their lowest proposed path": 3, "with an estimated top": 2, "dropped, since a fragment of theirs falls apart by itself": 1}, "layers": 7}, "how_steps_are_given": "Each functional's list is the reaction energy and the barrier (electronic, in eV), and log10 of the rate constant per second at 200, 300 and 400 °C. All are for the bare face, and count from reactants that lie apart, so crowding changes them. A rate is the constant times each reactant's coverage, and a landing's is for one site at its dose's pressure. The bonds and the prefactor are rev-vdW-DF2's, and the prefactor goes with the electronic barrier at 300 °C. The lists of fastest steps rank only scissions, chosen transfers and desorption, and not additions or most other reverse steps, which may be faster.", "cycle": {"simulation": "rev-vdW-DF2's at 375 °C", "outcome": "self-limited growth; a dose converts or removes nearly all of the main solid within reach, so the amounts may depend on that assumed depth", "its last cycle's balance for each W atom, to two figures, without traces but with side reactions, which an endless supply of gas can make huge": "21 WCl6(g) + 12 SiH4(g) → WSi2(s) + 19 WCl5(g) + 1.1 WCl4(g) + 1.5 SiCl4(g) + 0.047 SiHCl3(g) + 0.046 SiH2Cl2(g) + 8.9 SiCl2(g) + 0.87 Cl2(g) + 24 H2(g) + 1.5 HCl(g)", "doubt": "For its gases to leave at 375 °C, the model's crowding has to weaken their binding: WCl4's by at least 3.0 eV and Cl2's by at least 2.7 eV. On a real face they may stay, or react in another way.", "route": "One closed route along that cycle's net flows, for one unit of WSi2. Others run beside it, so its net reaction needn't be the balance. On balance this route takes up no H2.", "net": {"reaction": "WCl6(g) + 5 SiH4(g) → WSi2(s) + 3 SiCl2(g) + 10 H2(g)", "electronic energy, and free energy at 200, 300 and 400 °C with each gas at 1 bar, in eV": {"rev-vdW-DF2": [-0.68, -5.28, -6.14, -7.03], "r²SCAN+rVV10": [0.05, -4.55, -5.41, -6.29], "optB88-vdW": [0.0, -4.6, -5.47, -6.35], "RPBE": [-0.42, -5.02, -5.89, -6.77]}, "agreement": "The functionals agree on the sign at 300 °C, where they differ by up to 0.73 eV, or 13% of its mean size.", "by_other_methods": {"about": "Enthalpy at 298 K, partly from measurement. The gases and the solid's free atoms are in each method, in Gaussians, with rev-vdW-DF2's vibrations. The atoms condense by their elements' measured enthalpies of sublimation (CRC Handbook, 2000), and a compound forms from its elements in rev-vdW-DF2. It has no spin–orbit coupling, whose lowering of a heavy atom would put deposition further downhill. No rate or simulation uses it. Against the tabulated enthalpies of 12 reductions of gaseous halides and oxides by H₂, the mean absolute error was 0.46 eV (20% of the mean size) in ωB97M-V, 0.55 (23%) in ωB97M(2) and 0.35 (15%) in CCSD(T). So ωB97M-V missed our pass mark (0.5 eV and 15%). On the 26 reactions by which the slabs' methods were checked, the mean absolute error was 0.72 eV (21% of the mean size) in ωB97M-V, 0.85 (25%) in ωB97M(2) and 0.32 (9.4%) in CCSD(T). On the 3 that burn ligands, the mean absolute error was 1.68 eV (2.7% of the mean size) in ωB97M-V, 1.68 (2.7%) in ωB97M(2) and 0.32 (2.1%) in CCSD(T) (on the 1 that gave a value). No scored case had Rh or Ir.", "enthalpy_at_25_°C_eV": {"CCSD(T)": -1.79, "ωB97M-V": -2.21, "ωB97M(2)": -1.17}}}, "doses": [{"dose": "WCl6", "sum": "3/2 WSi2(s) + WCl6(g) → 5/2 W(s) + 3 SiCl2(g)", "steps": [{"step": "WCl6(g) → WCl6*", "rev-vdW-DF2": [-2.27, 0.0, 3.6, 3.6, 3.5], "r²SCAN+rVV10": [-2.83, 0.0, 3.6, 3.6, 3.5], "optB88-vdW": [-2.41, 0.0, 3.6, 3.6, 3.5], "RPBE": [-1.3, 0.0, 3.6, 3.6, 3.5]}, {"step": "WCl6* → WCl5* + Cl*", "rev-vdW-DF2": [-1.6, 0.03, 12.2, 12.3, 12.3], "r²SCAN+rVV10": [-1.64, 0.01, 12.4, 12.4, 12.4], "optB88-vdW": [-1.46, 0.02, 12.3, 12.4, 12.4], "RPBE": [-1.09, 0.0, 12.9, 12.9, 12.8], "bonds_at_the_saddle": "W–Cl 3.24 Å", "log10_prefactor": 12.5}, {"step": "WCl5* → WCl2* + 3 Cl*", "note": "In DFT further bonds parted beyond its top. No minimum was found for WCl4*, whose pieces stand for it.", "rev-vdW-DF2": [-3.22, 0.1, 11.9, 12.1, 12.2], "r²SCAN+rVV10": [-3.45, 0.07, 12.1, 12.3, 12.4], "optB88-vdW": [-3.14, 0.08, 12.0, 12.2, 12.3], "RPBE": [-3.73, 0.0, 13.0, 13.1, 13.1], "bonds_at_the_saddle": "W–Cl 3.26 Å", "log10_prefactor": 12.9}, {"step": "WCl2* → WCl* + Cl*", "rev-vdW-DF2": [-0.38, 0.02, 12.2, 12.3, 12.3], "r²SCAN+rVV10": [-0.39, 0.02, 12.2, 12.3, 12.3], "optB88-vdW": [-0.41, 0.01, 12.4, 12.4, 12.4], "RPBE": [-0.55, 0.0, 12.8, 12.7, 12.7], "bonds_at_the_saddle": "W–Cl 2.98 Å", "log10_prefactor": 12.5}, {"step": "WCl* → W* + Cl*", "rev-vdW-DF2": [0.96, 1.38, -2.3, 0.3, 2.1], "r²SCAN+rVV10": [1.02, 1.53, -3.9, -1.0, 1.0], "optB88-vdW": [0.95, 1.37, -2.2, 0.3, 2.1], "RPBE": [0.99, 1.49, -3.5, -0.7, 1.2], "bonds_at_the_saddle": "W–Cl 3.04 Å", "log10_prefactor": 12.4}, {"step": "W* → W(s)", "reaction_energy_eV": {"rev-vdW-DF2": -1.45, "r²SCAN+rVV10": -1.53, "optB88-vdW": -1.44, "RPBE": -1.31}}, {"step": "1/2 WSi2(s) → 1/2 W(s) + Si*", "times": "3", "reaction_energy_eV": {"rev-vdW-DF2": 0.52, "r²SCAN+rVV10": 0.62, "optB88-vdW": 0.48, "RPBE": 0.51}}, {"step": "Cl* + Si* → SiCl*", "times": "3", "rev-vdW-DF2": [0.58, 0.9, 2.6, 4.3, 5.5], "r²SCAN+rVV10": [0.56, 0.95, 2.1, 3.9, 5.1], "optB88-vdW": [0.51, 0.86, 3.1, 4.7, 5.8], "RPBE": [0.59, 0.98, 1.8, 3.6, 4.9], "bonds_at_the_saddle": "Si–Cl 2.27 Å", "log10_prefactor": 12.2}, {"step": "SiCl* + Cl* → SiCl2*", "times": "3", "rev-vdW-DF2": [0.55, 6.5, 7.6, 8.3], "r²SCAN+rVV10": [0.29, 0.65, 5.5, 6.7, 7.5], "optB88-vdW": [0.25, 0.57, 6.3, 7.4, 8.1], "RPBE": [0.37, 0.7, 5.0, 6.3, 7.2], "bonds_at_the_saddle": "Cl–Si 2.30 Å", "log10_prefactor": 12.4}, {"step": "SiCl2* → SiCl2(g)", "times": "3", "rev-vdW-DF2": [2.21, 2.21, -5.4, -1.5, 1.2], "r²SCAN+rVV10": [2.61, 2.61, -9.7, -5.1, -1.8], "optB88-vdW": [2.17, 2.17, -5.0, -1.2, 1.4], "RPBE": [1.48, 1.48, 2.4, 4.9, 6.7], "log10_prefactor": 17.9}]}, {"dose": "SiH4", "sum": "5/2 W(s) + 5 SiH4(g) → 5/2 WSi2(s) + 10 H2(g)", "steps": [{"step": "SiH4(g) → SiH4*", "times": "5", "rev-vdW-DF2": [-0.23, 0.0, 5.2, 5.1, 5.1], "r²SCAN+rVV10": [-0.23, 0.0, 5.2, 5.1, 5.1], "optB88-vdW": [-0.28, 0.0, 5.2, 5.1, 5.1], "RPBE": [0.1, 0.1, 3.1, 3.6, 3.9]}, {"step": "SiH4* → SiH3* + H*", "times": "5", "rev-vdW-DF2": [-1.17, 0.45, 6.5, 7.3, 7.8], "r²SCAN+rVV10": [-1.36, 0.38, 7.4, 8.0, 8.4], "optB88-vdW": [-1.15, 0.55, 5.5, 6.4, 7.1], "RPBE": [-1.18, 0.59, 5.0, 6.1, 6.8], "bonds_at_the_saddle": "Si–H 1.80 Å", "log10_prefactor": 11.3}, {"step": "SiH3* → SiH2* + H*", "times": "5", "note": "Its lowest proposed path had no saddle. Any further barrier is the height of a pose on that path over the lowest one.", "rev-vdW-DF2": [-0.42, 9.0, 9.4, 9.7], "r²SCAN+rVV10": [-0.56, 0.19, 9.8, 10.0, 10.2], "optB88-vdW": [-0.34, 0.38, 7.6, 8.3, 8.7], "RPBE": [0.48, 6.6, 7.5, 8.0], "log10_prefactor": 11.7}, {"step": "SiH2* → SiH* + H*", "times": "5", "rev-vdW-DF2": [-0.21, 0.56, 7.1, 8.1, 8.8], "r²SCAN+rVV10": [-0.27, 0.63, 6.3, 7.4, 8.2], "optB88-vdW": [-0.2, 0.6, 6.6, 7.7, 8.4], "RPBE": [-0.22, 0.63, 6.4, 7.5, 8.2], "bonds_at_the_saddle": "Si–H 2.01 Å", "log10_prefactor": 13.0}, {"step": "SiH* → Si* + H*", "times": "5", "rev-vdW-DF2": [-0.42, 0.31, 10.1, 10.7, 11.0], "r²SCAN+rVV10": [-0.38, 0.47, 8.4, 9.3, 9.8], "optB88-vdW": [-0.35, 0.35, 9.7, 10.3, 10.7], "RPBE": [-0.48, 0.28, 10.4, 10.9, 11.2], "bonds_at_the_saddle": "Si–H 2.09 Å", "log10_prefactor": 13.4}, {"step": "1/2 W(s) + Si* → 1/2 WSi2(s)", "times": "5", "reaction_energy_eV": {"rev-vdW-DF2": -0.52, "r²SCAN+rVV10": -0.62, "optB88-vdW": -0.48, "RPBE": -0.51}}, {"step": "2 H* → H2*", "times": "10", "rev-vdW-DF2": [1.08, 1.73, -4.5, -1.4, 0.8], "r²SCAN+rVV10": [1.31, 1.92, -6.5, -3.0, -0.6], "optB88-vdW": [1.08, 1.8, -5.2, -2.0, 0.3], "RPBE": [1.06, 1.8, -5.1, -1.9, 0.3], "bonds_at_the_saddle": "H–H 0.95 Å", "log10_prefactor": 13.8}, {"step": "H2* → H2(g)", "times": "10", "rev-vdW-DF2": [0.06, 0.06, 11.3, 11.2, 11.2], "r²SCAN+rVV10": [0.06, 0.06, 11.4, 11.3, 11.2], "optB88-vdW": [0.08, 0.08, 11.1, 11.1, 11.1], "RPBE": [-0.02, 0.0, 12.2, 12.0, 11.8], "log10_prefactor": 11.8}]}]}, "competing_reactions": {"fastest_steps_of_each_reactant_and_ligand": {"WCl6*": [{"step": "WCl6* → WCl5* + Cl*", "values": "as above"}, {"step": "WCl6* + SiH3* → WCl5* + SiH3Cl*", "note": "Its lowest proposed path had no saddle. Any further barrier is the height of a pose on that path over the lowest one.", "rev-vdW-DF2": [-0.33, 0.17, 9.2, 9.5, 9.7], "r²SCAN+rVV10": [-0.21, 0.11, 9.8, 10.0, 10.1], "optB88-vdW": [-0.19, 0.28, 8.0, 8.5, 8.8], "RPBE": [0.21, 0.29, 7.9, 8.4, 8.7], "log10_prefactor": 11.0}, {"step": "WCl6* + Si* → WCl5* + SiCl*", "rev-vdW-DF2": [-1.02, 0.76, 4.7, 6.1, 7.1], "r²SCAN+rVV10": [-1.08, 0.78, 4.5, 6.0, 7.0], "optB88-vdW": [-0.95, 0.7, 5.4, 6.7, 7.6], "RPBE": [-0.5, 0.72, 5.1, 6.5, 7.4], "bonds_at_the_saddle": "W–Cl 4.19 Å, Cl–Si 2.25 Å", "log10_prefactor": 12.8}, {"step": "WCl6* → WCl6(g)", "rev-vdW-DF2": [2.27, 2.27, -7.6, -3.6, -0.8], "r²SCAN+rVV10": [2.83, 2.83, -13.6, -8.5, -5.0], "optB88-vdW": [2.41, 2.41, -9.2, -4.9, -1.9], "RPBE": [1.3, 1.3, 2.7, 4.9, 6.4], "log10_prefactor": 16.3}], "SiH4*": [{"step": "SiH4* → SiH4(g)", "rev-vdW-DF2": [0.23, 0.23, 11.5, 11.7, 11.8], "r²SCAN+rVV10": [0.23, 0.23, 11.5, 11.7, 11.8], "optB88-vdW": [0.28, 0.28, 11.0, 11.3, 11.5], "RPBE": [-0.1, 0.0, 13.0, 13.1, 13.1], "log10_prefactor": 13.7}, {"step": "SiH4* → SiH3* + H*", "values": "as above"}, {"step": "SiH4* + Cl* → SiH3* + HCl*", "rev-vdW-DF2": [0.68, 1.49, -3.5, -0.9, 0.9], "r²SCAN+rVV10": [0.7, 1.55, -4.2, -1.5, 0.5], "optB88-vdW": [0.73, 1.59, -4.6, -1.8, 0.1], "RPBE": [0.65, 1.68, -5.6, -2.6, -0.5], "bonds_at_the_saddle": "Si–H 1.80 Å, H–Cl 1.72 Å", "log10_prefactor": 12.2}], "H2*": [{"step": "H2* → H2(g)", "values": "as above"}, {"step": "H2* → 2 H*", "rev-vdW-DF2": [-1.08, 0.65, 3.4, 4.4, 5.1], "r²SCAN+rVV10": [-1.31, 0.6, 3.8, 4.8, 5.4], "optB88-vdW": [-1.08, 0.72, 2.7, 3.8, 4.6], "RPBE": [-1.06, 0.73, 2.5, 3.7, 4.5], "bonds_at_the_saddle": "H–H 0.95 Å", "log10_prefactor": 10.1}, {"step": "H2* + Cl* → HCl* + H*", "rev-vdW-DF2": [0.76, 1.19, -2.6, -0.6, 0.9], "r²SCAN+rVV10": [0.74, 1.19, -2.5, -0.5, 0.9], "optB88-vdW": [0.79, 1.27, -3.4, -1.2, 0.3], "RPBE": [0.77, 1.32, -4.0, -1.7, -0.1], "bonds_at_the_saddle": "H–H 1.01 Å, H–Cl 1.60 Å", "log10_prefactor": 9.9}]}, "the_precursor_alone": {"about": "One dose and purge of the precursor on the clean face at 400 °C, in rev-vdW-DF2's simulation.", "gases_given_off_less_taken_up_per_nm2": {"WCl6(g)": -40, "WCl5(g)": 37, "SiCl2(g)": 6.7, "Cl2(g)": 4.3, "SiCl4(g)": 3.3, "WCl4(g)": 2.8}, "left_on_each_nm2": {"Cl*": 8.0}, "doubt": "For its gases to leave at 400 °C, the model's crowding has to weaken their binding: Cl2's by at least 2.6 eV and WCl4's by at least 2.9 eV. On a real face they may stay, or react in another way.", "one_of_its_routes": "WCl6(g) → WCl5(g) + 1/2 Cl2(g)", "steps": [{"step": "WCl6(g) → WCl6*", "values": "as above"}, {"step": "WCl6* → WCl5* + Cl*", "values": "as above"}, {"step": "WCl5* → WCl5(g)", "rev-vdW-DF2": [2.9, 2.9, -11.9, -6.7, -3.0], "r²SCAN+rVV10": [3.2, 3.2, -15.0, -9.3, -5.3], "optB88-vdW": [2.88, 2.88, -11.7, -6.5, -2.9], "RPBE": [1.32, 1.32, 5.0, 7.2, 8.8], "log10_prefactor": 18.8}, {"step": "2 Cl* → Cl2(g)", "times": "1/2", "note": "No minimum was found for Cl2*, whose pieces stand for it.", "rev-vdW-DF2": [4.8, 4.8, -35.3, -26.5, -20.4], "r²SCAN+rVV10": [5.24, 5.24, -40.0, -30.4, -23.7], "optB88-vdW": [4.87, 4.87, -36.0, -27.1, -20.9], "RPBE": [4.39, 4.39, -30.9, -22.9, -17.3], "log10_prefactor": 15.7}]}, "by_thermodynamics": {"about": "Each reactant's most favourable overall reaction by itself or with the film, whatever its rate, among the calculated solids and this network's gases, by rev-vdW-DF2's free energy at 300 °C.", "WCl6": {"reaction": "3/4 WSi2(s) + WCl6(g) → 7/4 W(s) + 3/2 SiCl4(g)", "electronic energy, and free energy at 200, 300 and 400 °C with each gas at 1 bar, in eV": {"rev-vdW-DF2": [-2.45, -2.86, -2.95, -3.03], "r²SCAN+rVV10": [-2.82, -3.24, -3.32, -3.4], "optB88-vdW": [-2.51, -2.92, -3.01, -3.09], "RPBE": [-2.68, -3.1, -3.18, -3.26]}, "agreement": "The functionals agree on the sign at 300 °C, where they differ by up to 0.37 eV, or 12% of its mean size."}, "SiH4": {"reaction": "SiH4(g) → Si(s) + 2 H2(g)", "electronic energy, and free energy at 200, 300 and 400 °C with each gas at 1 bar, in eV": {"rev-vdW-DF2": [-0.24, -0.74, -0.84, -0.94], "r²SCAN+rVV10": [-0.18, -0.69, -0.78, -0.88], "optB88-vdW": [-0.2, -0.7, -0.8, -0.9], "RPBE": [0.0, -0.51, -0.6, -0.7]}, "agreement": "The functionals agree on the sign at 300 °C, where they differ by up to 0.24 eV, or 32% of its mean size."}, "H2": "none"}, "decomposition_in_the_gas": {"method": "Single points in Gaussian bases in our DFT code, on PBE0-D3(BJ) structures, for the single steps that a search with the learned potential OrbMol-v2 found likeliest. Saddles have transition-state theory's rates, and bonds that break without one a ceiling, from rejoining at every collision. The rates are for 10 Pa of the vapour in 100 Pa of N2, and are forward ones alone, so less is lost where the products rejoin. Surfaces, chains and routes of several steps aren't counted, and can be far faster. Against 5 measured rates of silanes' and aluminium alkyls' eliminations at high pressure, the rates were off by a mean factor of 18.1 in ωB97M-V, 19.8 in PBE0-D3(BJ) and 86.0 in r²SCAN-D4. As free-energy barriers, in ωB97M-V, 8 differences between them of over 0.2 eV (0.68 on average) were 29% off, and 100% had the right sign. So ωB97M-V missed our pass mark (tenfold, with differences under 50% off and 85% right in sign). No transition metal's rate was checked, nor the slowing at low pressure. These rates aren't in the simulation.", "WCl6": {"fastest_at_400_°C": "WCl6 → WCl5 + Cl", "log10 of a ceiling on the calculated channels' forward rate per second at 200, 300 and 400 °C": {"ωB97M-V": [-2.4, 0.5, 2.3], "PBE0-D3(BJ)": [-5.5, -1.7, 0.7], "r²SCAN-D4": [-8.5, -4.0, -1.0], "ωB97M(2)": [-4.7, -1.1, 1.1], "CCSD(T)": [-3.7, -0.4, 1.6]}}, "SiH4": {"fastest_at_400_°C": "SiH4 → SiH2 + H2", "doubts": ["This molecule is one of the check's. At 837 °C and high pressure, ωB97M-V's rate for single molecules is 7.4 times too slow."], "log10 of the calculated channels' forward rate per second at 200, 300 and 400 °C": {"ωB97M-V": [-13.9, -9.4, -6.3], "PBE0-D3(BJ)": [-14.8, -10.2, -6.9], "r²SCAN-D4": [-15.2, -10.5, -7.2], "ωB97M(2)": [-14.9, -10.2, -7.0], "CCSD(T)": [-14.4, -9.8, -6.7]}}, "H2": {"fastest_at_400_°C": "H2 → 2 H", "log10 of a ceiling on the calculated channels' forward rate per second at 200, 300 and 400 °C": {"ωB97M-V": [-39.8, -31.6, -25.8], "PBE0-D3(BJ)": [-38.0, -30.1, -24.5], "r²SCAN-D4": [-39.4, -31.3, -25.6], "ωB97M(2)": [-39.8, -31.6, -25.8], "CCSD(T)": [-40.2, -31.9, -26.1]}}}}, "simulated_growth": {"about": "Simulated every 25 °C. Growth is the metal's atoms a nm² in the last cycle, and counts from 0.15. It's unlimited, as in chemical vapour deposition, if it's over 30 or if a dose of the precursor by itself still deposits over a quarter as much after 200 to 1,900 s of it, on the shared steps, which lack any traps or routes that this cycle's add. That deposit may then still be changing, by tenfold or more. What one reactant deposits otherwise is named at about that share, and etching is a net loss of the metal. Such rates assume an endless supply of gas. Self-limited growth needn't be saturated, since the cycle may clear the residues that stop a reactant by itself. A window is where growth is self-limited, the metal's share of the deposit is within 9 at.% of the film's, the precursor doesn't go on depositing with its residues, and no foreign solid is named. One is named only if it's favoured at the end of every dose (in unlimited growth, of the precursor's), among the elements and the incomplete set of compounds, nearly all binary, that were calculated. The face also has to hold over one atom a nm² of each of its foreign elements, even if only in whole ligands, so a solid may be favoured within a window too. Of several, the one that gains most for each of its atoms is named, though another may be more stable. All four functionals put every checked deposition from a halide, a carbonyl or RuO4 too far uphill, by about half of its enthalpy's mean size, so a lack of growth, or etching, may be false even where they agree.", "doubt": "Up to 400 °C the film is etched as WCl5 in only some functionals (325 °C in RPBE), so that may be their error. Up to 400 °C the film is etched as WCl4 in only some functionals (350 to 400 °C in RPBE), so that may be their error. Whether the film grows up to 400 °C in rev-vdW-DF2 is reversed if a metal atom can join or leave the film with one halogen, as at a kink. In rev-vdW-DF2 at 250 to 400 °C a dose converts or removes nearly all of the main solid in the one layer within reach, so with a deeper reach it might go on. Near or below the simulated amounts of Cl* and Si*, DFT's layers rebuild the face or react, so their saturation is unsure, and a real face may go on reacting. Whether rev-vdW-DF2 has a window rests on which adsorbates are assumed to crowd each other.", "rev-vdW-DF2": {"outcomes": {"50 °C": "no growth of WSi2, with solid WCl4 favoured", "75 °C": "no growth of WSi2, with solid WCl3 favoured", "100 to 125 °C": "no growth of WSi2, with solid WCl4 favoured", "150 °C": "no growth of WSi2, with solid WCl3 favoured", "175 to 225 °C": "no growth of WSi2", "250 to 325 °C": "no growth of WSi2; a dose converts or removes nearly all of the main solid within reach, so the amounts may depend on that assumed depth", "350 to 500 °C": "self-limited growth; a dose converts or removes nearly all of the main solid within reach, so the amounts may depend on that assumed depth", "525 to 650 °C": "etching; a dose converts or removes nearly all of the main solid within reach, so the amounts may depend on that assumed depth"}, "°C": [100, 150, 200, 250, 300, 350, 400], "W in a cycle": [0, 0, 0, 0, 0, 0.62, 2.8], "Si in a cycle": [0, 0, 0, 0, 0, 1.2, 5.5], "W from the precursor alone": [0, 0, 0, 0, 0, -0.0059, -0.21], "where_the_film_loses_almost_only_Si,_which_can't_last": "50 to 75 °C", "at_325_°C_where_the_cycles_give_no_growth": {"left_on_each_nm2": {"Si*": 7.0, "Cl*": 4.5, "H*": 1.3}, "most_limiting_step": "SiH4* → SiH3* + H*, in the dose and purge of SiH4. Its barrier on the bare face is 0.45 eV. Made ten times faster both ways, it raises the growth a few cycles later from 0.0066 to 1, the most of 21 tried that pile up no residue. Over the last 20 of 200 more cycles the mean growth is 1 with that haste, and 0.0066 without."}}, "r²SCAN+rVV10": {"outcomes": {"50 °C": "no growth of WSi2, with solid WCl3 favoured", "75 °C": "no growth of WSi2, with solid WCl4 favoured", "100 °C": "no growth of WSi2, with solid WCl2 favoured", "125 to 175 °C": "no growth of WSi2, with solid WCl3 favoured", "200 °C": "no growth of WSi2, with solid WCl2 favoured", "225 to 275 °C": "no growth of WSi2", "300 to 400 °C": "no growth of WSi2; a dose converts or removes nearly all of the main solid within reach, so the amounts may depend on that assumed depth", "425 °C": "self-limited growth; a dose converts or removes nearly all of the main solid within reach, so the amounts may depend on that assumed depth", "450 °C": "no growth of WSi2; a dose converts or removes nearly all of the main solid within reach, so the amounts may depend on that assumed depth", "475 °C": "etching; a dose converts or removes nearly all of the main solid within reach, so the amounts may depend on that assumed depth", "500 to 525 °C": "no growth of WSi2; a dose converts or removes nearly all of the main solid within reach, so the amounts may depend on that assumed depth", "550 to 650 °C": "etching; a dose converts or removes nearly all of the main solid within reach, so the amounts may depend on that assumed depth"}, "°C": [100, 150, 200, 250, 300, 350, 400], "W in a cycle": [0, 0, 0, 0, 0, 0, 0.016], "Si in a cycle": [-0.13, 0, 0, 0, 0, 0, 0.032], "W from the precursor alone": [0, 0, 0, 0, 0, 0, -0.024], "still_changing_in_the_last_cycle": "125 °C", "where_the_film_loses_almost_only_Si,_which_can't_last": "75 to 100 °C", "at_400_°C_where_the_cycles_give_no_growth": {"left_on_each_nm2": {"Si*": 13, "Cl*": 4.2, "H*": 1.1}, "most_limiting_step": "SiH4* → SiH3* + H*, in the dose and purge of SiH4. Its barrier on the bare face is 0.38 eV. Made ten times faster both ways, it raises the growth a few cycles later from 0.016 to 0.35, the most of 23 tried that pile up no residue. Over the last 20 of 200 more cycles the mean growth is 0.35 with that haste, and 0.016 without."}}, "optB88-vdW": {"outcomes": {"50 °C": "no growth of WSi2", "75 to 150 °C": "no growth of WSi2, with solid WCl4 favoured", "175 °C": "no growth of WSi2, with solid WCl3 favoured", "200 to 275 °C": "no growth of WSi2", "300 to 350 °C": "no growth of WSi2; a dose converts or removes nearly all of the main solid within reach, so the amounts may depend on that assumed depth", "375 to 525 °C": "self-limited growth; a dose converts or removes nearly all of the main solid within reach, so the amounts may depend on that assumed depth", "550 to 650 °C": "etching; a dose converts or removes nearly all of the main solid within reach, so the amounts may depend on that assumed depth"}, "°C": [100, 150, 200, 250, 300, 350, 400], "W in a cycle": [0, 0, 0, 0, 0, 0.013, 2.2], "Si in a cycle": [0, 0, 0, 0, 0, 0.025, 4.4], "W from the precursor alone": [0, 0, 0, 0, 0, 0, -0.07], "still_changing_in_the_last_cycle": "75 °C", "at_350_°C_where_the_cycles_give_no_growth": {"left_on_each_nm2": {"Si*": 6.5, "Cl*": 4.1, "H*": 1.4}, "most_limiting_step": "SiH4* → SiH3* + H*, in the dose and purge of SiH4. Its barrier on the bare face is 0.55 eV. Made ten times faster both ways, it raises the growth a few cycles later from 0.013 to 1.6, the most of 24 tried that pile up no residue. Over the last 20 of 200 more cycles the mean growth is 1.6 with that haste, and 0.013 without."}}, "RPBE": {"outcomes": {"50 to 125 °C": "no growth of WSi2", "150 °C": "no growth of WSi2, with solid WCl2 favoured", "175 to 300 °C": "no growth of WSi2", "325 to 400 °C": "etching", "425 to 650 °C": "etching; a dose converts or removes nearly all of the main solid within reach, so the amounts may depend on that assumed depth"}, "°C": [100, 150, 200, 250, 300, 350, 400], "W in a cycle": [0, 0, 0, -0.0088, -0.11, -0.36, -2.1], "Si in a cycle": [-0.021, 0, 0, -0.018, -0.22, -0.72, -4.2], "W from the precursor alone": [0, 0, 0, 0, -0.045, "etches all within reach", "etches all within reach"], "where_the_film_loses_almost_only_Si,_which_can't_last": "100 to 125 °C", "at_300_°C_where_the_cycles_give_no_growth": {"left_on_each_nm2": {"Cl*": 4.8, "H*": 0.95}}}, "rev-vdW-DF2, if every adsorbate crowds every other": {"50 to 150 °C": "no growth of WSi2, with solid WCl4 favoured", "175 to 325 °C": "no growth of WSi2, with solid WCl3 favoured", "350 °C": "no growth of WSi2", "375 to 475 °C": "etching", "500 to 650 °C": "etching; a dose converts or removes nearly all of the main solid within reach, so the amounts may depend on that assumed depth"}, "rev-vdW-DF2, if a metal atom can join or leave the film with one halogen, as at a kink": {"50 °C": "no growth of WSi2", "75 to 100 °C": "etching", "125 to 650 °C": "etching; a dose converts or removes nearly all of the main solid within reach, so the amounts may depend on that assumed depth"}}, "one_simulated_cycle": {"about": "Cycle 5 of rev-vdW-DF2's simulation at 375 °C, on each nm². Only the largest amounts are given.", "doses": [{"dose": "WCl6", "gases_given_off_less_taken_up": {"WCl6(g)": -48, "WCl5(g)": 44, "SiCl2(g)": 20, "SiCl4(g)": 3.3, "WCl4(g)": 2.6, "Cl2(g)": 2.0, "HCl(g)": 0.45}, "left_after_its_purge": {"Cl*": 9.1}, "change_in_solids": {"W(s)": 7.3, "WSi2(s)": -5.0}}, {"dose": "SiH4", "gases_given_off_less_taken_up": {"H2(g)": 56, "SiH4(g)": -29, "HCl(g)": 2.6, "SiCl2(g)": 0.9, "SiCl4(g)": 0.17, "SiH2Cl2(g)": 0.11, "SiHCl3(g)": 0.11}, "left_after_its_purge": {"Si*": 13, "Cl*": 3.5, "H*": 0.45}, "change_in_solids": {"W(s)": -7.3, "WSi2(s)": 7.3}}, {"dose": "H2", "gases_given_off_less_taken_up": {"HCl(g)": 0.34, "H2(g)": -0.17, "SiCl2(g)": 0.03}, "left_after_its_purge": {"Si*": 13, "Cl*": 3.1, "H*": 0.46}, "change_in_solids": {}}]}, "simulated_window_up_to_400_°C": {"rev-vdW-DF2": "350 to 400 °C", "r²SCAN+rVV10": "none", "optB88-vdW": "375 to 400 °C", "RPBE": "none", "agreement": "The functionals disagree on whether there is one.", "rev-vdW-DF2, if every adsorbate crowds every other": "none", "rev-vdW-DF2, if a metal atom can join or leave the film with one halogen, as at a kink": "none", "caveat": "Within rev-vdW-DF2's window, a long dose of the precursor by itself favours solid WCl3. It might go on decomposing on that solid, which the model can't show, so a real window may end far lower.", "solids_within_a_cycle": "At 375 °C rev-vdW-DF2 favours solid WCl3 after WCl6, by 0.11 eV an atom. The model keeps such atoms on top, for another dose to remove, so a real film may be less pure, or that solid."}}